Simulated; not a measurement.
{"material": "amorphous Si₈₁Zr₁₉ oxynitride with 64% N", "family": "silicate glasses and oxynitrides", "design": {"base": "Si", "second": "Zr", "second_percent": 19, "third": null, "third_percent": 0, "fourth": null, "fourth_percent": 0, "nitrogen": 64}, "nominal_atomic_percent": {"N": 38.55, "O": 21.69, "Si": 32.2, "Zr": 7.55}, "method": "One cell of this glass, which learned potentials quenched from the melt and DFT then relaxed. One cell's values scatter about the glass's. Springs kept the hot anions from pairing. So fast a quench leaves more disorder than a real glass has, and the composition may really crystallise or unmix. VASP then calculated the cells in r²SCAN+rVV10 at one k-point, without spin. A cell counts as relaxed if no force is over 0.15 eV/Å. A learned potential proposes how the ions follow a strain or a field, and directions in which it slides are pinned. That can leave one cell's modulus a fifth too high. The moduli are Voigt's averages, an upper bound. Neighbours are counted within 1.32 times the cation's usual distance to its three nearest anions, and their means are over the cations. The mean bond length averages each kind of bond's median. The formation energy is from the elements' crystals and molecules, whose runs had their own cutoff and k-meshes, with no correction. The electrons' responses are plain r²SCAN's. The spectrum is of independent electrons on a finer mesh, with the empty bands raised by HSE06's shift. Tauc's line is fitted where α is 30,000 to 200,000 per cm, and no gap is given where it ends well below the cells' lowest transitions. The index is at 633 nm, from ε∞ in a finite field, with that spectrum's dispersion.", "check_against_measurements": {"summary": "Against measurements on dense films and bulk glasses of oxides and oxynitrides, this method's mean error, and its root-mean-square error in a change, were: density 1% low and 5% (45 cases); Young's modulus 18% low and 21% (29 cases); index 1% high and 3% (34 cases); dielectric constant κ 3% low and 37% (76 cases); Tauc gap 13% low and 23% (31 cases, and 1 with no value). Over amorphous materials of all sorts, they were 1% high and 2% for 50 bond lengths, and 1% high and 13% for 53 coordination numbers. No formation energy or thermal conductivity was compared.", "properties": {"density": {"bar": "met", "least_change_taken_as_resolved": "12%"}, "Young's modulus": {"bar": "missed, with an error in a change of 21% (23% among films), against a bar of 11% and 64% for predicting no change", "least_change_taken_as_resolved": "26%"}, "refractive index": {"bar": "missed, with an error in a change of 4.1% among films, against a bar of 3.5% and 19% for predicting no change", "least_change_taken_as_resolved": "7%"}, "dielectric constant κ": {"bar": "missed, with an error in a change of 37% (45% among films), against a bar of 15% and 90% for predicting no change", "least_change_taken_as_resolved": "45%"}, "Tauc gap": {"bar": "missed, with an error in a change of 23%, against a bar of 9% and 39% for predicting no change", "least_change_taken_as_resolved": "26%"}, "mean bond length": {"bar": "missed, with an error in a change of 2.7% among films, against a bar of 2% and 22% for predicting no change", "least_change_taken_as_resolved": "4%"}, "mean coordination number": {"bar": "missed, with an error in a change of 13% (15% among films), against a bar of 10% and 69% for predicting no change", "least_change_taken_as_resolved": "17%"}}}, "atoms_in_the_cell": {"N": 40, "O": 22, "Si": 33, "Zr": 8}, "density_g_per_cm3": 3.36, "youngs_modulus_gpa": 163.608, "mean_coordination": 4.268, "mean_bond_length_angstrom": 1.817, "formation_energy_ev_per_atom": -1.791, "static_dielectric_constant": 9.338, "refractive_index": 2.004, "tauc_gap_ev": 3.826, "bulk_modulus_gpa": 123.784, "shear_modulus_gpa": 63.924, "electronic_dielectric_constant": 3.874, "hse06_gap_between_levels_at_gamma_ev": 3.53, "failures": [], "structure_from_the_learned_potential": {"cubic_cell_side_angstrom": 10.84, "positions_angstrom": {"N": [[7.357, 6.379, 0.548], [6.369, 4.3, 2.214], [5.594, 5.25, 7.283], [4.541, 9.952, 8.844], [7.661, 6.872, 8.336], [2.321, 1.848, 5.562], [8.263, 9.601, 9.951], [4.776, 2.608, 4.07], [6.138, 0.641, 10.566], [6.582, 4.72, 9.826], [0.59, 7.194, 9.598], [7.296, 6.967, 3.512], [7.634, 4.399, 4.576], [4.49, 2.525, 1.055], [9.541, 3.019, 8.839], [2.107, 8.514, 7.984], [8.438, 3.519, 0.797], [9.996, 4.314, 3.43], [3.474, 8.074, 0.045], [6.149, 7.931, 6.123], [1.966, 3.873, 2.53], [1.788, 8.849, 2.089], [3.374, 6.433, 2.567], [9.903, 8.632, 7.71], [3.34, 6.621, 5.72], [0.019, 0.149, 5.276], [3.548, 9.359, 6.212], [6.969, 2.548, 7.922], [10.602, 4.731, 10.248], [0.098, 10.218, 9.447], [10.038, 5.569, 7.423], [3.494, 3.812, 6.251], [3.483, 4.857, 0.144], [8.568, 1.32, 3.836], [10.055, 7.359, 1.184], [1.058, 3.443, 7.793], [9.396, 2.598, 6.162], [10.567, 1.729, 10.834], [5.32, 7.241, 9.078], [1.601, 6.3, 0.906]], "O": [[2.193, 0.259, 3.342], [4.743, 1.407, 6.654], [2.561, 2.384, 10.055], [5.157, 5.576, 4.33], [6.215, 1.408, 2.289], [10.326, 10.057, 1.394], [10.138, 8.543, 3.417], [8.774, 7.069, 5.851], [2.349, 0.44, 8.027], [8.836, 0.505, 7.851], [1.745, 0.19, 0.607], [4.55, 8.258, 3.991], [5.976, 8.871, 0.206], [1.08, 8.082, 5.506], [4.107, 10.653, 1.596], [5.724, 10.386, 4.873], [4.752, 3.057, 9.103], [2.964, 5.601, 8.029], [8.108, 9.271, 4.755], [0.924, 4.22, 5.204], [0.313, 2.087, 3.896], [7.51, 9.889, 1.746]], "Si": [[3.912, 5.322, 6.759], [2.685, 7.565, 1.46], [4.968, 9.058, 5.359], [7.482, 7.768, 5.014], [5.146, 0.966, 1.026], [0.744, 3.763, 3.571], [9.292, 10.039, 8.773], [1.4, 0.936, 4.546], [2.505, 10.43, 1.897], [3.173, 9.911, 7.822], [7.168, 4.622, 0.612], [6.112, 6.917, 7.531], [6.778, 6.438, 9.778], [6.606, 5.355, 3.672], [9.719, 3.181, 10.572], [8.626, 2.174, 7.675], [6.076, 3.939, 8.41], [7.06, 10.104, 0.072], [2.614, 5.089, 1.649], [5.248, 2.918, 2.574], [9.156, 6.997, 7.55], [0.082, 6.321, 0.105], [4.021, 6.704, 4.098], [2.468, 7.993, 6.328], [10.593, 4.377, 8.485], [1.858, 3.372, 6.307], [4.023, 2.354, 5.498], [0.136, 0.141, 0.24], [0.069, 8.637, 1.999], [3.787, 3.296, 10.542], [4.778, 8.646, 9.961], [0.566, 8.616, 8.759], [9.815, 1.509, 4.939]], "Zr": [[7.129, 10.824, 3.562], [8.116, 7.812, 1.736], [9.437, 4.655, 5.449], [2.69, 6.486, 9.732], [1.125, 1.709, 8.985], [8.362, 3.231, 2.909], [10.244, 9.053, 5.339], [5.421, 1.117, 8.471]]}}, "structure_relaxed_by_dft": {"cubic_cell_side_angstrom": 10.828, "positions_angstrom": {"N": [[7.34, 6.383, 0.552], [6.354, 4.309, 2.207], [5.598, 5.255, 7.27], [4.512, 9.961, 8.84], [7.641, 6.892, 8.335], [2.329, 1.858, 5.544], [8.246, 9.58, 9.939], [4.816, 2.589, 4.078], [6.139, 0.648, 10.555], [6.57, 4.728, 9.811], [0.593, 7.162, 9.57], [7.29, 6.966, 3.499], [7.641, 4.394, 4.554], [4.487, 2.524, 1.053], [9.556, 2.996, 8.834], [2.103, 8.503, 7.973], [8.415, 3.511, 0.79], [9.993, 4.288, 3.42], [3.45, 8.076, 0.043], [6.136, 7.944, 6.109], [1.992, 3.85, 2.529], [1.783, 8.828, 2.121], [3.382, 6.412, 2.558], [9.886, 8.62, 7.706], [3.342, 6.621, 5.711], [0.026, 0.145, 5.275], [3.534, 9.364, 6.199], [6.977, 2.559, 7.908], [10.576, 4.721, 10.247], [0.092, 10.188, 9.452], [10.016, 5.562, 7.421], [3.507, 3.808, 6.239], [3.472, 4.847, 0.127], [8.568, 1.324, 3.843], [10.04, 7.338, 1.179], [1.063, 3.441, 7.784], [9.406, 2.605, 6.164], [10.553, 1.714, 0.005], [5.29, 7.246, 9.062], [1.598, 6.287, 0.911]], "O": [[2.206, 0.266, 3.342], [4.723, 1.39, 6.664], [2.566, 2.354, 10.035], [5.161, 5.579, 4.342], [6.224, 1.415, 2.281], [10.317, 10.037, 1.413], [10.105, 8.491, 3.425], [8.744, 7.047, 5.847], [2.28, 0.431, 7.988], [8.828, 0.498, 7.836], [1.75, 0.171, 0.615], [4.528, 8.259, 3.976], [5.962, 8.86, 0.203], [1.076, 8.077, 5.49], [4.115, 10.631, 1.61], [5.717, 10.389, 4.87], [4.756, 3.046, 9.091], [2.97, 5.596, 8.014], [8.099, 9.271, 4.751], [0.933, 4.225, 5.197], [0.324, 2.082, 3.895], [7.504, 9.891, 1.744]], "Si": [[3.924, 5.318, 6.738], [2.682, 7.556, 1.468], [4.951, 9.063, 5.347], [7.468, 7.767, 4.999], [5.141, 0.964, 1.027], [0.76, 3.75, 3.564], [9.281, 10.025, 8.766], [1.407, 0.925, 4.548], [2.51, 10.404, 1.907], [3.155, 9.913, 7.806], [7.153, 4.622, 0.604], [6.099, 6.927, 7.516], [6.755, 6.452, 9.774], [6.6, 5.358, 3.663], [9.707, 3.167, 10.569], [8.628, 2.176, 7.66], [6.078, 3.945, 8.394], [7.048, 10.095, 0.075], [2.614, 5.077, 1.642], [5.25, 2.917, 2.569], [9.138, 6.988, 7.555], [0.083, 6.308, 0.104], [4.015, 6.698, 4.088], [2.465, 7.988, 6.315], [10.59, 4.375, 8.48], [1.868, 3.375, 6.303], [4.031, 2.347, 5.491], [0.141, 0.13, 0.25], [0.064, 8.607, 2.015], [3.78, 3.282, 10.524], [4.751, 8.651, 9.95], [0.563, 8.595, 8.754], [9.815, 1.509, 4.943]], "Zr": [[7.118, 10.828, 3.561], [8.099, 7.818, 1.719], [9.442, 4.672, 5.433], [2.703, 6.473, 9.718], [1.097, 1.712, 8.969], [8.351, 3.219, 2.904], [10.219, 9.042, 5.347], [5.438, 1.116, 8.463]]}}, "run_times": ["melt and quench on the learned potential PET-MAD-S 1.6 (with VASP's single points, to correct its pressure), 6 runs (98 to 103 atoms): 3,324 to 7,397 s each on 4 vCPUs (AMD EPYC, Intel Xeon).", "r²SCAN+rVV10 relaxation in VASP, 6 runs (98 to 103 atoms): 235 to 443 s each on 16 vCPUs (AMD EPYC, Intel Xeon).", "r²SCAN response to a field in VASP, 4 runs (98 to 103 atoms): 933 to 1,593 s each on 16 vCPUs (AMD EPYC).", "r²SCAN+rVV10 force constants in VASP, 4 runs (98 to 103 atoms): 366 to 586 s each on 16 vCPUs (AMD EPYC, Intel Xeon).", "r²SCAN+rVV10 elastic constants in VASP, 6 runs (98 to 103 atoms): 565 to 1,514 s each on 16 vCPUs (AMD EPYC, Intel Xeon).", "HSE06 levels in VASP, 4 runs (98 to 103 atoms): 94 to 191 s each on 16 vCPUs (Intel Xeon).", "r²SCAN optical spectrum in VASP, 4 runs (98 to 103 atoms): 366 to 801 s each on 16 vCPUs (AMD EPYC, Intel Xeon)."]}